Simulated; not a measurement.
{"formula": "Ca4PdIn3", "space_group": "P4/mmm", "property": "optical response and colour of a metal", "method": {"name": "r²SCAN", "program": "dft", "known_error": "In our tests on 21 metals, its reflectance near 633 nm missed the measured one by 4 percentage points in the median, but by 19 to 28 in copper, TiN and AuAl₂, and in an earlier test by 38 in VN."}, "notes": ["The spectrum is that of independent particles, without local fields or spin–orbit coupling. The free electrons' damping isn't calculated, but taken as 0.1 eV. The transitions between bands are smeared by 0.1 eV, and their lifetimes, which would smooth peaks and dips, are left out.", "A reflectance is a flat surface's at normal incidence, and the colour is that of its mirror reflection in daylight. They and ε are means over polarisations. The film is free-standing and has that mean ε, and the sunlight is AM1.5G. The sphere is far smaller than the wavelength, and a value for a range is a mean over photon energy.", "The lowest plasmon is taken as the first energy at which ε₁ rises through zero with an ε₂ under 2, or under 5 if that zero is sharp. The strongest peak of energy loss can lie far higher. Over 8 eV ε₁ often grazes zero, so the plasmon can be many eV wide, and another zero could have counted. Its energy hasn't been tested against measurement."], "structure": {"cell": {"a": 3.662, "c": 15.78}, "sites": [["Ca", "2g", 0, 0, 0.1071], ["Ca", "2g", 0, 0, 0.37], ["Pd", "1c", 0.5, 0.5, 0], ["In", "1d", 0.5, 0.5, 0.5], ["In", "2h", 0.5, 0.5, 0.2388]], "relaxed_in": "r²SCAN", "starting_structure": "a calculated one from the Alexandria database"}, "values": {"unscreened_plasma_energy_of_free_electrons_eV": 5.89, "polarisation_of_plasmon_and_onset": "none, as they are those of the mean ε", "lowest_plasmon_eV": 10.69, "interband_onset_eV": null, "reflectance_percent": {"450 nm": 47, "550 nm": 60, "633 nm": 69, "650 nm": 69}, "permittivity_at_633_nm": {"ε1": -10, "ε2": 9.7}, "interband_ε2": {"0.5 eV": 18, "0.75 eV": 20, "1 eV": 16, "1.25 eV": 16, "1.5 eV": 17, "2 eV": 8.9, "3 eV": 7.4, "5 eV": 4.2}, "plasmonic_quality_−ε1/ε2_at_633_nm": 1.0, "colour_CIELAB": {"L*": 83, "a*": 4, "b*": 13, "C*": 13}, "sunlight_absorbed_by_an_opaque_piece_percent": 31, "daylight_through_a_10_nm_film_percent": 45, "width_of_hyperbolic_range_eV": 0.0, "absorption_of_a_small_sphere_in_water_um2_per_um3": {"400 to 700 nm": 31, "700 to 1350 nm": 5.6}, "mean_interband_ε2_from_800_to_2500_nm": 17}, "ground_state": {"method": "r²SCAN", "program": "dft", "energy_above_hull_meV_per_atom": 46, "magnetic_order": "none"}, "notes_on_the_results": {"notes": ["The free electrons' plasma energy is 5.89 eV (5.9 across c and 6.0 along c). With the transitions between bands, the lowest plasmon lies at 10.69 eV, where the mean ε₁ rises through zero and ε₂, with the free electrons' part, is 0.43.", "The mean ε₂ of the transitions between bands is already over 1 at 0.3 eV, the lowest energy that is looked at, so no onset is given. A clear window, in which it stays under 1 just above the plasmon, is looked for only where the plasmon lies under 5 eV.", "At 633 nm, by axis, ε is −12 + 8.9i across c and −7.2 + 12i along c. Depending on the polarisation, it reflects 73% across c and 61% along c, a contrast of 12 points.", "The absorption of a small sphere of it in water has no strong, clear peak between 0.5 and 5 eV, but rises to 104 μm² per μm³ by 5 eV. The sphere's plasmon needs ε₁ near −3.5 and a small ε₂."]}, "run_times": {"this_property": ["r²SCAN single point with independent-particle optics (8 atoms, 288 k-points, 135 bands, k·p interpolation between the k-points): 56 s on 4 vCPUs (AMD EPYC)."]}}